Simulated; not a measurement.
{"formula": "ScPt3", "space_group": "Pm-3m", "property": "relaxed structure and ground state", "method": {"name": "vdW-DF3-opt2", "program": "VASP 6.6.1", "in_general": "The crystal is relaxed with density functional theory in VASP, a plane-wave PAW code, using vdW-DF3-opt2, a nonlocal van der Waals functional, with spin. DFT starts from a learned potential's guess (PET-MAD or PET-OMat) where that lies near the starting structure, and from the starting structure too where the guess goes far. A few collinear magnetic orders are tried wherever a moment survives, and the relaxation keeps the starting symmetry unless such an order lowers it. All this is at 0 K, for perfectly ordered crystals, without zero-point energy, spin–orbit coupling or a Hubbard U. VASP gives the energies, forces and stresses, and our own optimiser moves the atoms and the cell, with the stress corrected for the finite cutoff."}, "structure": {"cell": {"a": 3.977}, "sites": [["Sc", "1a", 0, 0, 0], ["Pt", "3c", 0, 0.5, 0.5]], "relaxed_in": "vdW-DF3-opt2", "starting_structure": "a measured one from the Crystallography Open Database", "before_relaxation": {"space_group": "Pm-3m", "cell": {"a": 3.954}, "sites": [["Sc", "1a", 0, 0, 0], ["Pt", "3c", 0, 0.5, 0.5]]}}, "values": {"volume_Å3_per_atom": 15.73, "density_g_per_cm3": 16.63, "formation_energy_eV_per_atom": -1.079, "band_gap_eV": 0.0, "magnetic_order": "none"}, "measured": ["Measured at an unlisted temperature: a = 3.954 Å (Bronger, Journal of the Less-Common Metals 12, 63, 1967; COD 1523300). The relaxed volume is 1.8% larger."], "notes_on_the_results": {"notes": ["Relaxed ScPt₃: space group Pm-3m, 4 atoms in the primitive cell, 15.73 Å³ per atom, 16.63 g/cm³", "Neighbours: Sc has 12 Pt at 2.81 Å [cuboctahedron]. Pt has 4 Sc at 2.81 Å and 8 Pt at 2.81 Å [cuboctahedron]. The shortest Sc–Sc distance is 3.98 Å.", "Formation energy: −1.079 eV per atom, from hcp Sc (space group P6_3/mmc) and fcc Pt (space group Fm-3m).", "Magnetism: no moments. No lower state came from starting with parallel spins.", "Band gap (vdW-DF3-opt2): none, so it is a metal. The density of states at the Fermi level, averaged over about 0.1 eV, is 0.75 per eV per atom."]}, "run_times": {"this_calculation": ["VASP, vdW-DF3-opt2 single point, 3 runs (4 atoms, light settings): from 19 s (500 k-points) to 34 s (500 k-points, spin-polarised) on 16 vCPUs, summing to 74 s.", "The learned potential PET-OMat, finite-difference Hessian to precondition DFT's relaxation, 2 runs (4 atoms): 8 to 11 s each on 4 vCPUs (AMD EPYC).", "VASP, vdW-DF3-opt2 relaxation, 2 runs (4 atoms, 3 steps): 52 s (500 k-points) and 88 s (2,048 k-points) on 16 vCPUs (Intel Xeon).", "VASP, vdW-DF3-opt2 single point with band energies (4 atoms, 686 k-points, bands at 100 k-points): 41 s on 16 vCPUs (AMD EPYC).", "Together these used 69 vCPU-minutes."]}}